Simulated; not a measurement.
{"formula": "NaTl2AgF8", "space_group": "I-4m2", "property": "relaxed structure and formation energy", "method": {"name": "r²SCAN", "program": "our DFT code", "known_error": "On oxides and halides in our tests, it missed measured formation enthalpies by 0.07 eV per atom and volumes by 1% on average. Its competing phases and elements may have used any of our builds. Put on one zero, their energies agreed within 0.13 meV per atom in nine of ten, but about one magnetic run in fifty ended in another state."}, "notes": ["A learned potential took the relaxation's first steps, and DFT finished it. No distortion of lower symmetry was looked for, except any that an order of spins or orbitals brings, so the crystal may be unstable against one.", "The values with spin–orbit coupling rest on a further run, with no atom moved. All the others leave it out. In our tests on six compounds, our DFT code and VASP differed by 0.01 eV per atom on average in the coupling's effect on the formation energy.", "The hull is built from a list of measured and predicted phases of these elements, in the same method. Most of those were relaxed by a learned potential and then loosely by DFT, which in a few left the potential's cell as it was.", "In our tests the cohesive energies of 22 transition metals missed by 0.4 eV per atom on average, and a compound carries its elements' errors in proportion.", "Without spin–orbit coupling, which lowers free atoms of Tl, Pb, Bi and Po, the cohesive energy is too high.", "A label such as Tl1 counts that element's sites, in the structure's order.", "The formation energy is relative to bcc Na, hcp Tl, fcc Ag and F₂ molecules.", "Our list of phases has no other structure of this formula, so none was compared.", "r²SCAN puts Cu's and Ag's filled d levels too high, so such a compound's gap is typically 1 to 2 eV too narrow, and can close."], "values": {"formation_energy_eV_per_atom": -2.045, "energy_above_hull_meV_per_atom": 17, "cohesive_energy_eV_per_atom": 3.31, "band_gap_eV": 0.0, "states_at_fermi_level_per_eV_per_atom": null, "unenhanced_sommerfeld_coefficient_mJ_per_K2_per_mol_of_atoms": null, "density_g_per_cm3": 7.11, "volume_Å3_per_atom": 13.46, "magnetic_order": "none", "formation_energy_with_spin_orbit_eV_per_atom": -2.02, "band_gap_with_spin_orbit_eV": 0.0, "states_at_fermi_level_with_spin_orbit_per_eV_per_atom": null, "dimensions_of_bonding": 3, "is_polar": false, "nearest_neighbours_Å": {"Tl–F": 2.29, "Na–F": 2.4, "Ag–F": 2.46}, "neighbours": {"Na": "8 F at 2.40 Å [NaF₈ cube]", "Tl1": "8 F at 2.29 Å [TlF₈ cube]", "Tl2": "8 F at 2.29 Å [TlF₈ cube]", "Ag": "8 F at 2.46 Å [AgF₈ cube]", "F": "2 Tl at 2.29 Å, 1 Na at 2.40 Å and 1 Ag at 2.46 Å"}, "shortest_distances_of_other_pairs_Å": {"Na–Tl": 3.83, "Na–Ag": 3.83, "Tl–Tl": 3.83, "Tl–Ag": 3.83}, "lowest_mixture_of_other_formulas": [{"formula": "NaTlF4", "space_group": "P4/mmm", "share_of_atoms": 0.5, "formation_energy_eV_per_atom": -2.377, "structure_is_by_analogy": true}, {"formula": "TlAg2F5", "space_group": "Pnma", "share_of_atoms": 0.333, "formation_energy_eV_per_atom": -1.617, "structure_is_from": "Alexandria"}, {"formula": "TlF3", "space_group": "Pnma", "share_of_atoms": 0.167, "formation_energy_eV_per_atom": -2.006, "structure_is_from": "the Materials Project"}], "energy_above_that_mixture_meV_per_atom": 17}, "structure": {"cell": {"a": 5.498, "c": 10.684}, "sites": [["Na", "2a", 0, 0, 0], ["Tl", "2b", 0, 0, 0.5], ["Tl", "2c", 0, 0.5, 0.25], ["Ag", "2d", 0, 0.5, 0.75], ["F", "16j", 0.2286, 0.2557, 0.3776]], "relaxed_in": "r²SCAN", "before_relaxation": {"source": "a calculated one from the Alexandria database", "space_group": "I-4m2", "cell": {"a": 5.597, "c": 10.888}, "sites": [["Na", "2a", 0, 0, 0], ["Tl", "2b", 0, 0, 0.5], ["Tl", "2c", 0, 0.5, 0.25], ["Ag", "2d", 0, 0.5, 0.75], ["F", "16j", 0.2292, 0.2548, 0.3771]]}}, "notes_on_the_results": {"notes": ["Through its 8 F, Na shares edges with 8 Tl and 4 Ag. Through its 8 F, each Tl shares edges with 4 Na, 4 Tl and 4 Ag. Through its 8 F, Ag shares edges with 4 Na and 8 Tl.", "No lower state came from starting with parallel spins.", "It has no gap, as the valence and conduction bands overlap, by at least 0.03 eV.", "With spin–orbit coupling it has no gap, as the valence and conduction bands overlap by at least 0.03 eV. Without it there is none, as they overlap by at least 0.03 eV. The two overlaps come from different k-points, so a change in them needn't all be the coupling's.", "No value is given for the states at the Fermi level or the Sommerfeld coefficient, since the states vary too steeply with energy there for an average to describe them."]}, "run_times": {"relaxation_and_ground_state": ["The learned potential PET-MAD, first guess at the structure, which DFT may not use (12 atoms): 14 s on 4 vCPUs (Intel Xeon).", "Our DFT code, r²SCAN single point, 5 runs (12 atoms): from 11 s (147 k-points, light settings) to 32 s (600 k-points) on 4 vCPUs (Intel Xeon), summing to 94 s.", "Our DFT code, r²SCAN relaxation (12 atoms, 245 k-points, 5 steps): 9 s on 16 vCPUs (Intel Xeon).", "Our DFT code, r²SCAN single point with band energies, 2 runs (12 atoms, 245 k-points): 17 s (bands at 153 k-points) and 22 s (bands at 400 k-points) on 16 vCPUs (Intel Xeon).", "Our DFT code, r²SCAN single point with band energies (12 atoms, 245 k-points, bands at 10 k-points): 18 s on 4 vCPUs (Intel Xeon).", "Our DFT code, r²SCAN single point with density of states (12 atoms, 147 k-points, 1,176-point k-mesh for the density of states): 12 s on 16 vCPUs (Intel Xeon).", "Our DFT code, r²SCAN+SOC single point with density of states (12 atoms, 147 k-points, 1,176-point k-mesh for the density of states): 24 s on 16 vCPUs (Intel Xeon).", "Our DFT code, r²SCAN+SOC single point with band energies (12 atoms, 147 k-points, bands at 10 k-points): 15 s on 16 vCPUs (Intel Xeon).", "Together these used 35 vCPU-minutes."]}}